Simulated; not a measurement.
{"formula": "PrInO3", "space_group": "Pnma", "property": "point defect", "of": {"defect": "interstitial Pr"}, "method": {"name": "HSE06 supercell at one k-point, with the atoms held where r²SCAN left them after a search in PBEsol, and corrected for its size, with the 4f electrons of Pr held in the core, as many as Pr³⁺ has", "program": "VASP 6.6.1, with our DFT code for the band gap and the permittivities, and pydefect 0.10.1 for the correction", "known_error": "This sort of defect wasn't checked systematically, but donors' levels deeper than 0.1 eV were 0.3 eV from measured ones on average, and anion vacancies' 0.5 eV; any level at which the 4f shell of Pr gains or loses an electron is missing, and so is any charge that needs one."}, "notes": ["Charges from +3 to +1 were calculated, in a supercell of 80 atoms whose images lie 11.4 Å apart. There, at one mean-value k-point, away from Γ, VASP relaxed ten defect structures with PBEsol, and then, with r²SCAN, the best at each charge that the defect held. A relaxation stops, often at its first step in the second functional, once it is predicted to gain under 4 meV more in the first or 8 meV in the second, and that gain is counted. One that runs out of steps may have up to 50 meV left. The size correction (after Kumagai and Oba) uses a static permittivity of 18 to 22 by axis.", "The remaining notes are on the crystal's structure and ground state.", "Pr is calculated as trivalent, with its 4f electrons held in the core, so their moment and levels are left out. Its PAW file is pslibrary's, regenerated with an added f projector that was set by agreement with VASP.", "Pr's filled 4f level can really lie above the anions' bands, and narrow the gap greatly.", "The gap in r²SCAN is usually too narrow, unless a real 4f level lies inside it."], "caution": "Some of these results are doubtful; see the notes after them.", "values": {"host_band_gap_eV": 4.21, "stable_charges": [3, 2, 1, 0], "further_charges_may_be_stable": true, "transition_levels": [{"charges": "+3/+2", "above_valence_band_eV": 1.62, "below_conduction_band_eV": 2.58}, {"charges": "+2/+1", "above_valence_band_eV": 2.94, "below_conduction_band_eV": 1.26}, {"charges": "+1/0", "above_valence_band_eV": 4.19, "below_conduction_band_eV": 0.01, "kind": "shallow donor"}]}, "structure": {"cell": {"a": 5.958, "b": 8.205, "c": 5.676}, "sites": [["Pr", "4c", 0.0606, 0.25, 0.4812], ["In", "4a", 0, 0, 0], ["O", "4c", 0.4526, 0.25, 0.6182], ["O", "8d", 0.1971, 0.5618, 0.6945]], "relaxed_in": "r²SCAN", "starting_structure": "a calculated one from the Materials Project"}, "ground_state": {"method": "r²SCAN", "program": "our DFT code", "energy_above_hull_meV_per_atom": 0, "magnetic_order_without_4f_moments": "none"}, "notes_on_the_results": {"notes": ["VASP then ran HSE06 on four of the defect's structures and on the perfect cell, with the atoms held. Those are the states that were stable in r²SCAN or might become so, and the hybrid hasn't tested any other charge. The valence-band top is the perfect cell's highest level, moved by r²SCAN's step from its k-point to the true top, and the gap of 4.2 eV is HSE06's by our DFT code. The 4f electrons of Pr are held in the core, so any band edge, level or trapping that they would bring is left out.", "As the Fermi level rises through the gap, the defect's charge goes from +3 to +2, then +1, then 0. (+3/+2) lies 1.62 eV above the valence-band top and 2.58 eV below the conduction-band bottom. (+2/+1) lies 2.94 eV above the valence-band top and 1.26 eV below the conduction-band bottom. (+1/0) is shallow: no supercell had that charge, and a hydrogen-like model with a calculated band mass of 0.41 free-electron masses binds it by roughly 0.014 eV. No negative state was found to be stable in the gap.", "Counting from the valence-band top, the study from r²SCAN's energies, in the same gap, has (+3/+2) at 2.03 eV; (+2/+1) at 3.04 eV; (+1/0) shallow, about 0.014 eV from the conduction-band bottom by a hydrogen-like model.", "At a charge of +3, it has 6 O at 2.17 to 2.57 Å, and one Pr atom has moved 0.9 Å away from it. At a charge of +2, with one unpaired electron and 74% of the atoms' spin on two In and four O, it has 6 O at 2.30 to 2.35 Å, and one In atom has moved 3.4 Å away from it. At a charge of +1, it has 6 O at 2.32 to 2.37 Å, and one In atom has moved 3.3 Å away from it.", "No run was made at a charge of 0, so a deeper state there isn't ruled out. No run was made at a negative charge, since the search stops where PBEsol shows no level of the defect's own for more electrons, so such a state isn't ruled out.", "Each charge's spin was chosen at a k-point that splits degenerate levels, and in PBEsol unless another came close there, so a higher one may be the true one. Only its likeliest places were calculated, so a lower one may have been missed. At a charge of +2 and +1 it has pushed one In so far that it may have taken that atom's site, and left that atom as the interstitial. The two may then cost less apart. Only the nearest neighbours are listed, so longer bonds may be left out.", "A shallow level's depth isn't the hybrid's own, since the model takes its mass and permittivity from the study in r²SCAN. HSE06 often makes so wide a gap too narrow, by a few tenths of an eV or, in the widest, by over 2 eV, so levels may lie further from one edge or both than is given, and one just inside the true gap may be missed.", "The remaining notes are on the crystal's structure and ground state.", "Learned potentials relaxed some other structures of this formula and put them higher, and DFT didn't calculate them, so one may still be lower."]}, "run_times": {"this_property": ["Our DFT code, r²SCAN single point (20 atoms, 36 k-points): 7 s on 4 vCPUs (AMD EPYC 9R45).", "Our DFT code, HSE06 single point with band energies (20 atoms, 24 k-points, bands at 2 k-points): 57 s on 16 vCPUs (AMD EPYC).", "Our DFT code, r²SCAN single point with band energies (20 atoms, 64 k-points, bands at 4 k-points): 18 s on 4 vCPUs (Intel Xeon 6975P-C).", "Our DFT code, r²SCAN DFPT Γ-point phonons, permittivity and Born charges with their ground state (20 atoms, 36 k-points, 144-point k-mesh for the field's response in a reduced basis): 27 min on 4 vCPUs (Intel Xeon 6975P-C).", "pydefect, finite-size charge corrections, 25 runs: 1 to 5 s each on 4 vCPUs, summing to 62 s.", "Its runs, timed or not, include those on the perfect crystal, and the semilocal search for the defect's structures."]}}